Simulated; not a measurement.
{"formula": "Lu5In3", "space_group": "P6_3/mcm", "property": "relaxed structure and ground state", "method": {"name": "rev-vdW-DF2", "program": "VASP 6.6.1", "in_general": "The crystal is relaxed with density functional theory in VASP, a plane-wave PAW code, using rev-vdW-DF2, a nonlocal van der Waals functional, with spin. DFT starts from a learned potential's guess (PET-MAD or PET-OMat) where that lies near the starting structure, and from the starting structure too where the guess goes far. A few collinear magnetic orders are tried wherever a moment survives, and the relaxation keeps the starting symmetry unless such an order lowers it. All this is at 0 K, for perfectly ordered crystals, without zero-point energy, spin–orbit coupling or a Hubbard U. VASP gives the energies, forces and stresses, and our own optimiser moves the atoms and the cell, with the stress corrected for the finite cutoff."}, "structure": {"cell": {"a": 8.804, "c": 6.306}, "sites": [["Lu", "4d", "1/3", "2/3", 0], ["Lu", "6g", 0.2336, 0, 0.25], ["In", "6g", 0.5984, 0, 0.25]], "relaxed_in": "rev-vdW-DF2", "starting_structure": "a calculated one from the Materials Project", "before_relaxation": {"space_group": "P6_3/mcm", "cell": {"a": 8.863, "c": 6.501}, "sites": [["Lu", "4d", "1/3", "2/3", 0], ["Lu", "6g", 0.2491, 0, 0.25], ["In", "6g", 0.6073, 0, 0.25]]}}, "values": {"volume_Å3_per_atom": 26.46, "density_g_per_cm3": 9.56, "formation_energy_eV_per_atom": -0.337, "band_gap_eV": 0.0, "magnetic_order": "none"}, "notes_on_the_results": {"notes": ["Relaxed Lu₅In₃: space group P6_3/mcm, 16 atoms in the primitive cell, 26.46 Å³ per atom, 9.56 g/cm³", "Neighbours: Lu1 has 6 In at 3.11 Å and 8 Lu (2 at 3.15 and 6 at 3.80 Å). Lu2 has 5 In (2 at 3.08, 1 at 3.21 and 2 at 3.48 Å) and 10 Lu (2 at 3.56, 4 at 3.76 and 4 at 3.80 Å). In has 9 Lu at 3.08 to 3.48 Å and 2 In at 3.60 Å.", "Formation energy: −0.337 eV per atom, from hcp Lu (space group P6_3/mmc) and tetragonal In (space group I4/mmm).", "Magnetism: no moments. No lower state came from starting with parallel or opposed spins.", "Band gap (rev-vdW-DF2): none, so it is a metal. The density of states at the Fermi level, averaged over about 0.1 eV, is 1.17 per eV per atom."]}, "run_times": {"this_calculation": ["VASP, rev-vdW-DF2 single point, 11 runs: from 83 s (16 atoms, 80 k-points, light settings) to 25 min (32 atoms, 48 k-points, spin-polarised, light settings) on 32 vCPUs, summing to 68 min.", "The learned potential PET-OMat, finite-difference Hessian to precondition DFT's relaxation (16 atoms): 9 s on 4 vCPUs (AMD EPYC).", "VASP, rev-vdW-DF2 relaxation (16 atoms, 80 k-points, 5 steps): 11 min on 32 vCPUs (Intel Xeon).", "VASP, rev-vdW-DF2 single point with band energies (16 atoms, 175 k-points, bands at 47 k-points): 11 min on 32 vCPUs (Intel Xeon).", "Together these used 48 vCPU-hours."]}}